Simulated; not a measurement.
{"formula": "LiAgPbI4", "space_group": "Imma", "property": "orbital make-up of the electronic states", "method": {"name": "r²SCAN+rVV10, with Löwdin's projections of the states", "program": "our DFT code", "known_error": "In our tests on 61 crystals, our DFT code and VASP agreed within 0.05 eV on a centre and 1 point on a share nine times in ten, but another choice of orbitals often changes a share by 10 to 60% of itself, and typically moves a centre by 0.1 eV, or by 0.3 for an early metal's d and 0.7 for a metal's p."}, "notes": ["Our DFT code projects the states on free atoms' orbitals, made orthogonal by Löwdin's method, and our own script averages over energy, so counts and shares are approximate.", "A shell's centre is the mean energy of the middle 80% of its filled states, over all its element's atoms, and its marks are the means around their 10% and 90% points. Its count includes its share of the bonds, so a formally empty shell has one too.", "Energies are from the valence-band top, and states are counted down to −12 eV, or −17 for Pb 6s, Pb 6p and I 5p. A shell may have gaps between its marks, so its centre is a mean and needn't be a level. Weight in a distant band can pull a mark far out, and the centre too.", "The shares of the highest filled and the lowest empty state are means over any states that are degenerate with them. Those within 0.3 eV can differ, since a flatter band nearby can outweigh that state.", "The rest of the states lies in shells that aren't named, such as most elements' outer s, or in no orbital, as between the atoms. At the lowest empty state it is so large that the named shells are a poor description. Most metals' empty p shells aren't projected on, so their neighbours' counts and shares take in part of that weight.", "These states are calculated without spin–orbit coupling, which would split I 5p and Pb 6p.", "The remaining notes are on the crystal's structure and ground state.", "r²SCAN+rVV10 puts Cu's and Ag's filled d levels too high, so such a compound's gap is typically 1 to 2 eV too narrow, and can close.", "With spin–orbit coupling a gap in r²SCAN+rVV10 is usually too narrow, so it needn't be nearer the real one than the gap without."], "values": {"filled_shells": {"Ag 4d": {"electrons_per_atom": 9.9, "centre_eV": -2.64, "lower_mark_eV": -3.4, "upper_mark_eV": -0.9}, "Pb 6s": {"electrons_per_atom": 2.0, "centre_eV": -6.91, "lower_mark_eV": -8.6, "upper_mark_eV": -1.0}, "Pb 6p": {"electrons_per_atom": 1.6, "centre_eV": null, "lower_mark_eV": null, "upper_mark_eV": -1.3}, "I 5p": {"electrons_per_atom": 5.4, "centre_eV": -1.72, "lower_mark_eV": -3.4, "upper_mark_eV": -0.4}}, "shares_within_0.3_eV_of_the_valence_band_top_percent": {"I 5p": 79, "Pb 6s": 10, "Ag 4d": 9, "Pb 6p": 1, "the rest": 1}, "shares_within_0.3_eV_of_the_conduction_band_bottom_percent": {"Pb 6p": 50, "I 5p": 12, "the rest": 38}, "shares_of_the_highest_filled_state_percent": {"I 5p": 77, "Pb 6s": 13, "Ag 4d": 9, "the rest": 1}, "shares_of_the_lowest_empty_state_percent": {"Pb 6p": 41, "I 5p": 9, "the rest": 50}}, "structure": {"cell": {"a": 8.797, "b": 9.051, "c": 12.651}, "sites": [["Li", "4c", 0.25, 0.25, 0.25], ["Ag", "4e", 0, 0.25, 0.6501], ["Pb", "4a", 0, 0, 0], ["I", "8h", 0, 0.0255, 0.2524], ["I", "8i", 0.2407, 0.25, 0.4935]], "relaxed_in": "r²SCAN+rVV10", "starting_structure": "a calculated one from the Alexandria database"}, "ground_state": {"method": "r²SCAN+rVV10", "program": "our DFT code", "energy_above_hull_meV_per_atom": 21, "magnetic_order": "none"}, "notes_on_the_results": {"notes": ["Part of Pb 6p lies far down, among the s bands, which pull its lower mark down to −11.3 eV, and can pull its centre too, which comes out at −3.33 eV, so neither is given as a value."]}, "run_times": {"this_property": ["Our DFT code, r²SCAN+rVV10 single point with density of states (14 atoms, 4×4×4 k-mesh, 9×9×9 k-mesh for the density of states): 72 s on 16 vCPUs (Intel Xeon)."]}}